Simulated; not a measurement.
{"material": "amorphous Al₅₉Hf₂₆Si₁₅ oxynitride with 32% N", "nominal_atomic_percent": {"Al": 23.89, "Hf": 10.53, "N": 19.04, "O": 40.47, "Si": 6.07}, "how_its_cells_were_made": "The learned potential PET-MAD-S 1.6 cooled 6 melts of about 100 atoms (starting temperature 3900 to 4500 K) at 86 to 99 K/ps, with its pressure corrected to DFT's, to 45% of their starting temperature, and then to 300 K in a few ps. VASP, in r²SCAN+rVV10 without spin, then relaxed each glass's atoms and volume at 0 K. Springs kept the hot anions from pairing. So fast a quench leaves more disorder than a real glass has, and the composition may really crystallise or unmix.", "cell": "Number 4 of 6. One cell's values scatter about the glass's.", "atoms_in_the_cell": {"Al": 25, "Hf": 10, "N": 19, "O": 41, "Si": 6}, "structure": {"method": "A learned potential's quench, last relaxed in r²SCAN+rVV10 by our DFT code.", "cubic_cell_side_angstrom": 10.452, "positions_angstrom": {"Al": [[4.49, 8.61, 6.06], [8.51, 8.43, 0.36], [8.83, 2.31, 5.17], [9.7, 9.72, 4.67], [1.73, 3.54, 4.7], [1.99, 10.05, 6.62], [0.01, 0.32, 10.05], [5.99, 9.56, 3.54], [0.26, 6.08, 0.25], [5.32, 5.32, 8.62], [4.09, 4.36, 2.46], [2.03, 1.77, 8.22], [5.69, 3.34, 0.59], [9.58, 3.82, 3.11], [7.06, 0.82, 9.86], [3.74, 3.75, 6.98], [2.08, 6.14, 3.0], [5.97, 1.4, 2.55], [9.54, 1.02, 7.34], [10.01, 7.04, 3.68], [5.28, 5.65, 5.38], [8.93, 6.62, 7.91], [3.41, 0.57, 3.95], [1.13, 1.42, 2.92], [1.76, 8.54, 4.46]], "Hf": [[10.36, 3.23, 0.1], [3.74, 0.06, 0.64], [1.96, 6.41, 6.53], [1.27, 8.85, 1.46], [7.39, 3.29, 7.67], [8.84, 1.04, 2.04], [7.03, 6.12, 2.92], [7.55, 5.69, 10.34], [3.68, 7.67, 9.16], [0.56, 8.34, 8.7]], "N": [[8.7, 8.13, 4.52], [5.08, 9.02, 7.87], [1.27, 6.67, 4.64], [5.28, 0.85, 4.22], [3.14, 3.1, 8.53], [1.31, 4.63, 10.19], [3.49, 5.7, 8.7], [2.33, 8.29, 7.63], [5.98, 6.91, 9.23], [3.83, 8.48, 0.62], [9.36, 7.15, 9.66], [9.82, 9.61, 0.95], [7.73, 7.91, 7.27], [6.32, 3.96, 9.42], [7.64, 7.19, 1.37], [2.35, 0.2, 2.28], [3.18, 9.61, 5.18], [0.13, 2.67, 1.99], [5.16, 0.76, 9.69]], "O": [[10.13, 0.62, 3.54], [1.51, 7.42, 10.23], [7.32, 9.36, 9.68], [6.87, 1.8, 1.0], [5.37, 4.69, 6.92], [5.09, 10.33, 2.04], [4.92, 2.77, 2.21], [0.37, 8.72, 3.33], [2.33, 4.43, 6.13], [7.4, 0.01, 2.91], [2.2, 1.89, 4.26], [4.25, 2.78, 5.65], [10.41, 3.42, 4.63], [6.96, 2.7, 5.67], [6.13, 8.85, 5.25], [2.75, 7.98, 2.96], [7.82, 1.45, 8.38], [9.07, 1.44, 0.04], [0.64, 9.29, 5.72], [5.19, 5.05, 3.76], [5.59, 1.08, 7.0], [2.44, 4.4, 3.29], [5.46, 7.87, 2.95], [9.27, 4.83, 0.58], [4.08, 6.87, 5.87], [6.86, 6.37, 5.15], [3.16, 0.43, 7.82], [0.61, 6.59, 1.99], [8.99, 5.49, 3.37], [6.55, 4.76, 1.49], [9.97, 10.08, 8.46], [0.15, 6.73, 7.35], [8.27, 2.62, 3.42], [3.67, 6.09, 1.94], [3.93, 4.04, 0.49], [9.23, 2.79, 6.9], [1.7, 9.95, 10.13], [8.91, 0.56, 5.72], [8.26, 5.06, 8.16], [0.98, 1.13, 6.96], [0.88, 1.8, 9.52]], "Si": [[4.77, 0.28, 8.14], [4.12, 7.65, 2.05], [2.89, 4.36, 9.66], [7.46, 7.86, 5.6], [5.55, 1.83, 5.56], [6.59, 8.33, 8.49]]}}, "density": {"method": "The volume that VASP's r²SCAN+rVV10 gave after the learned potential's quench.", "known_error": "It was 4% from the measured density (root mean square) in 45 oxide glasses and dense films.", "g_per_cm3": 5.16}, "thermal_conductivity": {"method": "Calculated by the harmonic theory of Allen and Feldman, in r²SCAN+rVV10 without spin, by our plane-wave PAW DFT code. That relaxed the cell's atoms again at its volume, to 0.003 eV/Å, and found its force constants by perturbation theory, at 500 eV and Γ. They were interpolated to 4×4×4 wavevectors, with the long-ranged forces of the Born charges. A mode's diffusivity sums its couplings to the others by the heat flux, and we gave that sum's delta function a Gaussian's standard deviation of 1.5 meV, which is four spacings of the lower half of the modes. The modes have Bose–Einstein statistics, and the structure is frozen at every temperature. Anharmonicity, the long free paths of sound waves, any electrons' heat and a film's interfaces are left out.", "known_error": "It usually reads low, and it failed its check on films. For about 55 bulk oxide glasses at room temperature, it gave a median 0.8 of the measured value, and 0.65 to 1.1 for eight in ten. About a quarter of those were measured as diffusivities, which we multiplied by our own heat capacities. For 19 oxide and nitride films the median was 0.8 too, but that range was 0.5 to 1.6, and it predicted the changes between one laboratory's films no better than assuming none. In–Zn and In–Ga–Zn oxides read 0.45 to 0.75, and no oxide of Hf or Zr could be checked. Other temperatures are nearly unchecked, and the cold values can be much lower still, as Si₃N₄'s was at 100 K.", "at_300_k_w_per_m_k": 1.01, "along_x_y_and_z_at_300_k_w_per_m_k": [1.03, 0.983, 1.02], "by_temperature_w_per_m_k": {"100 K": 0.367, "150 K": 0.588, "200 K": 0.769, "250 K": 0.907, "300 K": 1.01, "400 K": 1.14, "500 K": 1.22, "600 K": 1.27}}, "dielectric_response": {"method": "Perturbation theory in r²SCAN+rVV10 by our DFT code, on a shifted 2×2×2 mesh, with the ions' part from the harmonic modes at Γ. One soft mode can dominate that part in a cell.", "known_error": "These weren't themselves checked against measurements. In 356 oxide cells both constants were a median 2% above those of a method in VASP, whose static constant erred by about 25% against measured oxides. That one was 1.6 to 1.8 times too high for five of nine films with much La or Zr, and only 0.4 to 0.6 of the four highest measured constants, those of Nb₂O₅, SrTa₂O₆, LaLuO₃ and a bismuth borate.", "electronic_dielectric_constant": 3.84, "static_dielectric_constant": 12.4, "mean_born_charges_e": {"Al": 2.88, "Hf": 4.36, "N": -2.53, "O": -2.12, "Si": 3.24}}, "run_times": ["r²SCAN+rVV10 relaxation, perturbation theory with a field and Allen–Feldman sums in our DFT code (101 atoms): 368 s on 16 vCPUs (AMD EPYC)."]}